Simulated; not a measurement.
{"formula": "Y2Hf2N3", "space_group": "C2/m", "property": "surface energy and work function", "of": {"face": "(3 1 -1)", "termination": "Hf, with Y2N3 at 0.18 Å beneath it as cut"}, "method": {"name": "r²SCAN on a slab", "program": "dft", "known_error": "In our r²SCAN tests, work functions were 0.2 eV too low on average and up to 0.7 (37 faces of 16 crystals), and five elements' mean surface energies within 21% of measurement; compounds' are untested."}, "notes": ["The surface stress is rough: in our test on one face of a metal, it went from 0.8 to 1.9 N/m with the mesh and the thickness.", "The slab is bare and stoichiometric. A learned potential (PET-OMat) chose its cut and starting positions, from which r²SCAN relaxed it. A reconstruction may have been missed, and no other thickness was tried.", "The values leave out spin–orbit coupling."], "structure": {"cell": {"a": 11.476, "b": 3.37, "c": 5.707, "beta": 106.08}, "sites": [["Y", "4i", 0.3819, 0, 0.1521], ["Hf", "4i", 0.1407, 0, 0.348], ["N", "2a", 0, 0, 0], ["N", "4i", 0.2521, 0, 0.7378]], "relaxed_in": "r²SCAN", "starting_structure": "a calculated one from the Alexandria database", "slab": {"atoms": 35, "thickness_A": 12.2, "surface_cell": {"a": 6.63, "b": 7.08, "gamma": 67.7}}}, "values": {"surface_energy_J_per_m2": 1.32, "work_function_eV": 3.03, "tensile_surface_stress_averaged_over_directions_N_per_m": 2.2, "outer_atoms_move_out_from_slab_middle_A": {"Hf": -0.15}}, "ground_state": {"method": "r²SCAN", "program": "dft", "energy_above_hull_meV_per_atom": 45, "magnetic_order": "none"}, "notes_on_the_results": {"notes": ["The cut breaks 18.4 Y–Hf (3.26 to 3.38 Å), 9.2 Y–N (2.47 to 2.48 Å), 9.2 Y–Y (3.37 to 3.60 Å), 6.9 Hf–Hf (3.12 to 3.37 Å) and 4.6 Hf–N (2.22 Å) bonds per nm², for the two new faces together."]}, "run_times": {"this_property": ["The learned potential PET-OMat, first guess at the structure, which DFT may not use (7 atoms): 8 s on 4 vCPUs (Intel Xeon).", "The learned potential PET-OMat, screening and relaxations of candidate slabs, 3 runs (at most 112 atoms): from 29 s (1 face) to 97 s (16 faces) on 16 vCPUs, summing to 3.1 min.", "r²SCAN relaxation in a fixed cell (35 atoms, 36 k-points, cell with vacuum, 6 steps): 57 s on 16 vCPUs (AMD EPYC).", "r²SCAN single point (35 atoms, 72 k-points, cell with vacuum): 55 s on 16 vCPUs (AMD EPYC).", "r²SCAN single point, 2 runs (7 atoms): 40 s (1,944 k-points) and 3.0 min (2,040 k-points) on 4 vCPUs.", "r²SCAN relaxation in a fixed cell, 4 runs (cell with vacuum): from 43 s (21 atoms, 121 k-points, 6 steps) to 2.4 min (42 atoms, 42 k-points, 6 steps) on 16 vCPUs (AMD EPYC), summing to 5.8 min.", "r²SCAN single point, 7 runs: from 29 s (7 atoms, 2,040 k-points) to 2.5 min (42 atoms, 90 k-points, cell with vacuum) on 16 vCPUs (AMD EPYC), summing to 7.3 min.", "Together these used 5.1 vCPU-hours.", "These runs were for 5 cuts of its faces together."]}}